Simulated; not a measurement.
{"formula": "Ti5Ni6Al", "space_group": "Immm", "property": "relaxed structure and formation energy", "method": {"name": "r²SCAN", "program": "dft", "known_error": "On magnetic metals in our tests, it missed measured formation enthalpies by 0.08 eV per atom and volumes by 2% on average. Its competing phases and elements may have used any of our builds. Put on one zero, their energies agreed within 0.13 meV per atom in nine of ten, but about one magnetic run in fifty ended in another state."}, "notes": ["A learned potential took the relaxation's first steps, and DFT finished it. No distortion of lower symmetry was looked for, except any that an order of spins or orbitals brings, so the crystal may be unstable against one.", "The hull is built from a list of measured and predicted phases of these elements, in the same method. Most of those were relaxed by a learned potential and then loosely by DFT, which in a few left the potential's cell as it was.", "In our tests the cohesive energies of 22 transition metals missed by 0.4 eV per atom on average, and a compound carries its elements' errors in proportion.", "The states at the Fermi level are averaged over about 0.1 eV.", "A label such as Ti1 counts that element's sites, in the structure's order.", "The formation energy is relative to ω-Ti (lower in r²SCAN than its usual form), ferromagnetic fcc Ni and fcc Al.", "Our list of phases has no other structure of this formula, so none was compared.", "r²SCAN can give a metal moments that are too large, or that the real one lacks, and can choose the wrong order."], "caution": "Some of these results are doubtful; see the notes after them.", "structure": {"cell": {"a": 4.064, "b": 6.437, "c": 11.963}, "sites": [["Ti", "2a", 0, 0, 0], ["Ti", "4i", 0, 0, 0.324], ["Ti", "4j", 0.5, 0, 0.1494], ["Ni", "4h", 0, 0.2149, 0.5], ["Ni", "8l", 0, 0.276, 0.1715], ["Al", "2d", 0.5, 0, 0.5]], "relaxed_in": "r²SCAN", "before_relaxation": {"source": "a calculated one from the Alexandria database", "space_group": "Immm", "cell": {"a": 4.094, "b": 6.455, "c": 12.106}, "sites": [["Ti", "2a", 0, 0, 0], ["Ti", "4i", 0, 0, 0.3247], ["Ti", "4j", 0.5, 0, 0.1515], ["Ni", "4h", 0, 0.2187, 0.5], ["Ni", "8l", 0, 0.2721, 0.1709], ["Al", "2d", 0.5, 0, 0.5]]}}, "values": {"formation_energy_eV_per_atom": -0.429, "energy_above_hull_meV_per_atom": 49, "cohesive_energy_eV_per_atom": 5.01, "band_gap_eV": 0.0, "states_at_fermi_level_per_eV_per_atom": 0.74, "unenhanced_sommerfeld_coefficient_mJ_per_K2_per_mol_of_atoms": 1.74, "density_g_per_cm3": 6.56, "volume_Å3_per_atom": 13.04, "magnetic_order": "antiferromagnetic", "kind_of_order_is_decided_in_this_method": false, "net_moment_μB_per_formula_unit": 0.0, "dimensions_of_bonding": 3, "is_polar": false, "nearest_neighbours_Å": {"Ni–Al": 2.46, "Ti–Ni": 2.49, "Ti–Ti": 2.71}, "neighbours": {"Ti1": "4 Ti at 2.71 Å and 8 Ni (4 at 2.71 and 4 at 2.74 Å) [cuboctahedron]", "Ti2": "8 Ni (4 at 2.49, 2 at 2.52 and 2 at 2.55 Å), 4 Ti (2 at 2.91 and 2 at 3.23 Å) and 2 Al at 2.93 Å", "Ti3": "8 Ni (2 at 2.56, 2 at 2.58 and 4 at 2.71 Å) and 6 Ti (2 at 2.71, 2 at 2.91 and 2 at 3.23 Å)", "Ni1": "2 Al at 2.46 Å, 6 Ti (2 at 2.52, 2 at 2.56 and 2 at 2.74 Å) and 5 Ni (1 at 2.77 and 4 at 2.89 Å)", "Ni2": "7 Ti at 2.49 to 2.71 Å, 1 Al at 2.51 Å and 5 Ni (2 at 2.79, 1 at 2.88 and 2 at 2.89 Å)", "Al": "8 Ni (4 at 2.46 and 4 at 2.51 Å) and 4 Ti at 2.93 Å"}, "lowest_mixture_of_other_formulas": [{"formula": "TiNi", "space_group": "Cmcm", "share_of_atoms": 0.667, "formation_energy_eV_per_atom": -0.4, "structure_is_from": "the Materials Project"}, {"formula": "Ni2TiAl", "space_group": "Fm-3m", "share_of_atoms": 0.333, "formation_energy_eV_per_atom": -0.636, "structure_is_from": "the Materials Project"}], "energy_above_that_mixture_meV_per_atom": 49}, "notes_on_the_results": {"notes": ["The relaxed crystal is itself among the listed phases, one from Alexandria.", "The magnetic order is undecided, since the lowest states are too close to rank with confidence."]}, "run_times": {"relaxation_and_ground_state": ["The learned potential PET-OMat, first guess at the structure, which DFT may not use (12 atoms): 13 s on 4 vCPUs (AMD EPYC).", "r²SCAN single point, 6 runs (12 atoms): from 10 s (192 k-points, light settings) to 50 s (192 k-points, spin-polarised, light settings) on 4 vCPUs (Intel Xeon), summing to 2.7 min.", "r²SCAN single point, 13 runs (spin-polarised): from 14 s (12 atoms, 288 k-points, light settings) to 86 s (24 atoms, 96 k-points, light settings) on 16 vCPUs (Intel Xeon), summing to 11 min.", "r²SCAN relaxation, 3 runs (spin-polarised): from 25 s (12 atoms, 540 k-points, 4 steps) to 90 s (24 atoms, 135 k-points, 6 steps) on 16 vCPUs (Intel Xeon), summing to 3.2 min.", "r²SCAN single point with band energies (24 atoms, 270 k-points, bands at 150 k-points, spin-polarised): 74 s on 16 vCPUs (Intel Xeon).", "Together these used 4.2 vCPU-hours."]}}